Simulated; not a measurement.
{"formula": "MgSn5", "space_group": "C2/m", "property": "relaxed structure and formation energy", "method": {"name": "r²SCAN", "program": "dft", "known_error": "On alloys and other crystals with few anions or none in our tests, it missed measured formation enthalpies by 0.05 eV per atom and volumes by 1.5% on average. Its competing phases and elements may have used any of our builds. Put on one zero, their energies agreed within 0.13 meV per atom in nine of ten, but about one magnetic run in fifty ended in another state."}, "notes": ["DFT took every step of the relaxation. No distortion of lower symmetry was looked for, except any that an order of spins or orbitals brings, so the crystal may be unstable against one.", "The values with spin–orbit coupling rest on a further run, with no atom moved. All the others leave it out.", "The hull is built from a list of measured and predicted phases of these elements, in the same method. Most of those were relaxed by a learned potential and then loosely by DFT, which in a few left the potential's cell as it was.", "The states at the Fermi level are averaged over about 0.1 eV.", "A label such as Sn1 counts that element's sites, in the structure's order.", "The formation energy is relative to hcp Mg and grey Sn.", "r²SCAN puts grey tin, the reference for Sn, about 0.1 eV per atom too far below white tin, the metal (against the real difference in Mehl et al., arXiv:2010.07168). So a metal's formation energy can be about 0.1 eV too high for each Sn atom, as our fit to measured intermetallics also finds, with a wide scatter. That changes its energy above the hull only where elemental Sn is a competing phase."], "caution": "Some of these results are doubtful; see the notes after them.", "structure": {"cell": {"a": 13.412, "b": 3.461, "c": 6.996, "beta": 105.75}, "sites": [["Mg", "2a", 0, 0, 0], ["Sn", "2c", 0, 0, 0.5], ["Sn", "4i", 0.3337, 0, 0.6747], ["Sn", "4i", 0.34, 0, 0.1584]], "relaxed_in": "r²SCAN", "before_relaxation": {"source": "a calculated one from the Alexandria database", "space_group": "C2/m", "cell": {"a": 13.615, "b": 3.279, "c": 7.433, "beta": 105.06}, "sites": [["Mg", "2a", 0, 0, 0], ["Sn", "2c", 0, 0, 0.5], ["Sn", "4i", 0.3337, 0, 0.679], ["Sn", "4i", 0.3406, 0, 0.1556]]}}, "values": {"formation_energy_eV_per_atom": 0.153, "energy_above_hull_meV_per_atom": 218, "cohesive_energy_eV_per_atom": 2.85, "band_gap_eV": 0.0, "states_at_fermi_level_per_eV_per_atom": 0.51, "unenhanced_sommerfeld_coefficient_mJ_per_K2_per_mol_of_atoms": 1.2, "density_g_per_cm3": 6.57, "volume_Å3_per_atom": 26.04, "magnetic_order": "none", "formation_energy_with_spin_orbit_eV_per_atom": 0.158, "band_gap_with_spin_orbit_eV": 0.0, "states_at_fermi_level_with_spin_orbit_per_eV_per_atom": 0.51, "dimensions_of_bonding": 3, "is_polar": false, "nearest_neighbours_Å": {"Mg–Sn": 3.18, "Sn–Sn": 3.24}, "neighbours": {"Mg": "10 Sn (4 at 3.18, 4 at 3.22 and 2 at 3.50 Å) and 2 Mg at 3.46 Å", "Sn1": "10 Sn (4 at 3.24, 4 at 3.31 and 2 at 3.46 Å) and 2 Mg at 3.50 Å", "Sn2": "2 Mg at 3.22 Å and 10 Sn at 3.31 to 3.64 Å [cuboctahedron]", "Sn3": "2 Mg at 3.18 Å and 10 Sn at 3.24 to 3.64 Å [cuboctahedron]"}, "lowest_mixture_of_other_formulas": [{"formula": "Sn", "share_of_atoms": 0.75}, {"formula": "Mg2Sn", "space_group": "Fm-3m", "share_of_atoms": 0.25, "formation_energy_eV_per_atom": -0.26, "structure_is_from": "the Materials Project"}], "energy_above_that_mixture_meV_per_atom": 218, "lower_form_from_a_second_start": {"space_group": "C2/m", "cell": {"a": 16.363, "b": 3.308, "c": 6.11, "beta": 103.76}, "sites": [["Mg", "2a", 0, 0, 0], ["Sn", "2c", 0, 0, 0.5], ["Sn", "4i", 0.3461, 0, 0.7891], ["Sn", "4i", 0.3259, 0, 0.2843]]}}, "notes_on_the_results": {"notes": ["Started from a learned potential's guess instead, DFT relaxes the crystal into another form, with space group C2/m and 26.77 Å³ per atom, which is 31 meV per atom lower, and which the energy above the hull doesn't count.", "Neighbours in that form: Mg has 6 Sn (4 at 3.03 and 2 at 3.06 Å) and 2 Mg at 3.31 Å. Sn1 has 2 Mg at 3.06 Å and 6 Sn (4 at 3.29 and 2 at 3.31 Å). Sn2 has 6 Sn at 3.02 to 3.31 Å and 2 Mg at 3.03 Å. Sn3 has 8 Sn at 3.02 to 3.31 Å [hexagonal bipyramid].", "The other values and the later notes are of the crystal, and not of that form.", "Another structure of this formula, one built by analogy with a form of BaSn₅, in space group P6/mmm, lies 14 meV per atom below the crystal. That structure has a formation energy of 0.139 eV per atom and 26.2 Å³ per atom, and is listed with 6 atoms in its primitive cell. On its own mesh of k-points, that structure's gap is zero in r²SCAN.", "No moments survive from a start with parallel spins."]}, "run_times": {"relaxation_and_ground_state": ["The learned potential PET-MAD, first guess at the structure, which DFT may not use (6 atoms): 17 s on 4 vCPUs (AMD EPYC).", "r²SCAN single point, 7 runs (6 atoms): from 8 s (225 k-points, light settings) to 20 s (600 k-points) on 4 vCPUs (AMD EPYC), summing to 91 s.", "r²SCAN relaxation, 5 runs (6 atoms): from 7 s (240 k-points, 2 steps) to 29 s (288 k-points, 18 steps) on 16 vCPUs (AMD EPYC), summing to 96 s.", "r²SCAN relaxation, 2 runs (6 atoms, 96 k-points): 16 s (7 steps) and 18 s (6 steps) on 4 vCPUs (AMD EPYC).", "r²SCAN single point with band energies (6 atoms, 288 k-points, bands at 383 k-points): 10 s on 16 vCPUs (AMD EPYC).", "r²SCAN single point with density of states (6 atoms, 135 k-points, 1,080-point k-mesh for the density of states): 11 s on 16 vCPUs (AMD EPYC).", "r²SCAN+SOC single point with density of states (6 atoms, 135 k-points, 1,080-point k-mesh for the density of states): 29 s on 16 vCPUs (AMD EPYC).", "Together these used 48 vCPU-minutes."]}}